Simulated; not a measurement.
{"material": "amorphous HfO₂ on GaN", "family": "amorphous insulators on GaN and silicon carbide", "design": {"channel": "GaN", "host": "Hf", "guest": null, "share": 0.5, "nitrogen": 0}, "what": "one periodic stack of amorphous HfO₂ and GaN(0001), with two interfaces", "formula": "Ga120Hf35H18N120O79", "method": "Quenched from the melt with the learned potential PET-MAD, and partly relaxed in r²SCAN with the channel's inner planes held. The barriers use this stack's line-up, HSE06 edges for the channel, and dielectric-dependent PBE0 edges for the vibrating glass. The channel is two mirrored halves, whose backs are capped with hydrogen and face each other across a gap.", "check_against_measurements": {"summary": "Barriers for holes were compared with 18 photoemission values from three groups, mostly of simple oxides on GaN. A change of insulator within one group's values was 0.63 eV off, against 1.03 eV for predicting no change, but among the metal oxides alone it was hardly better than predicting no change. Barriers for electrons failed the same check (1.6 eV off, no better than no change), and oxynitrides, the interface's own dipole and the other properties are unchecked.", "properties": {"barrier for holes": {"bar": "missed, with an error in a change of 0.63 eV, where 0.5 was allowed and predicting no change gives 1.03", "least_change_taken_as_resolved": "0.65 eV"}}, "failed": {"barrier for electrons": "an error in a change of 1.63 eV, against a bar of 0.50 and 1.60 for predicting no change"}}, "caveats": ["The hybrid's gaps of these glasses can miss those of real films by about 2 eV either way. Silica's is 9.9 eV against a measured 8.9 (Afanas'ev and Stesmans, 2000), and MgO's barriers on GaN are 2.3 eV for holes and 0.1 for electrons, against a measured 1.2 and 2.8 (Supardan and colleagues, 2019)."], "caution": "Some of these results are doubtful; see the notes after them.", "against_photoemission": "In this design's mean, the barrier for holes is 0.26 eV above the median of 2 series of measurements (whose values span 1.3 eV).", "quench_ps": 13.8, "barriers_ev": {"electrons": 1.63, "holes": 1.453}, "r2scan_gap_at_one_k_point_ev": 2.401, "largest_force_left_ev_angstrom": 0.088, "structure_from_learned_potential": {"lattice_angstrom": [[9.567, 5.524, 0.0], [-9.567, 5.524, 0.0], [0.0, 0.0, 44.419]], "sites_fractional": [["Ga", 0.0009, 0.5023, 0.6329], ["Ga", 0.1688, 0.8341, 0.6338], ["Ga", 0.9985, 0.9991, 0.6309], ["Ga", 0.1668, 0.3344, 0.6312], ["Ga", 0.3352, 0.6637, 0.6326], ["Ga", 0.3341, 0.1664, 0.6321], ["Ga", 0.5011, 0.4982, 0.6307], ["Ga", 0.6634, 0.8298, 0.6294], ["Ga", 0.5024, 0.0035, 0.631], ["Ga", 0.6738, 0.3377, 0.6308], ["Ga", 0.8347, 0.6675, 0.6306], ["Ga", 0.832, 0.1627, 0.6305], ["N", 0.1699, 0.6686, 0.6184], ["N", 0.333, 0.9993, 0.6179], ["N", 0.1672, 0.1673, 0.6176], ["N", 0.3333, 0.4979, 0.6165], ["N", 0.4973, 0.8338, 0.6175], ["N", 0.5019, 0.3305, 0.6177], ["N", 0.6679, 0.6656, 0.6162], ["N", 0.832, 0.9967, 0.6162], ["N", 0.668, 0.1669, 0.6162], ["N", 0.8386, 0.5034, 0.6163], ["N", 0.005, 0.8363, 0.6175], ["N", 0.9984, 0.3335, 0.6182], ["Ga", 0.1672, 0.6672, 0.5741], ["Ga", 0.3327, 0.9995, 0.5736], ["Ga", 0.1669, 0.1669, 0.5734], ["Ga", 0.3333, 0.4999, 0.573], ["Ga", 0.499, 0.8332, 0.5733], ["Ga", 0.5002, 0.3326, 0.5734], ["Ga", 0.6671, 0.6663, 0.5727], ["Ga", 0.8334, 0.9996, 0.5727], ["Ga", 0.6667, 0.1666, 0.5728], ["Ga", 0.8345, 0.5005, 0.5729], ["Ga", 0.0013, 0.8338, 0.5735], ["Ga", 0.9998, 0.3339, 0.5736], ["N", 0.0, 0.5, 0.5588], ["N", 0.1667, 0.8333, 0.5588], ["N", 0.0, 0.0, 0.5588], ["N", 0.1667, 0.3333, 0.5588], ["N", 0.3333, 0.6667, 0.5588], ["N", 0.3333, 0.1667, 0.5588], ["N", 0.5, 0.5, 0.5588], ["N", 0.6667, 0.8333, 0.5588], ["N", 0.5, 0.0, 0.5588], ["N", 0.6667, 0.3333, 0.5588], ["N", 0.8333, 0.6667, 0.5588], ["N", 0.8333, 0.1667, 0.5588], ["Ga", 0.0, 0.5, 0.5147], ["Ga", 0.1667, 0.8333, 0.5147], ["Ga", 0.0, 0.0, 0.5147], ["Ga", 0.1667, 0.3333, 0.5147], ["Ga", 0.3333, 0.6667, 0.5147], ["Ga", 0.3333, 0.1667, 0.5147], ["Ga", 0.5, 0.5, 0.5147], ["Ga", 0.6667, 0.8333, 0.5147], ["Ga", 0.5, 0.0, 0.5147], ["Ga", 0.6667, 0.3333, 0.5147], ["Ga", 0.8333, 0.6667, 0.5147], ["Ga", 0.8333, 0.1667, 0.5147], ["N", 0.1667, 0.6667, 0.5003], ["N", 0.3333, 1.0, 0.5003], ["N", 0.1667, 0.1667, 0.5003], ["N", 0.3333, 0.5, 0.5003], ["N", 0.5, 0.8333, 0.5003], ["N", 0.5, 0.3333, 0.5003], ["N", 0.6667, 0.6667, 0.5003], ["N", 0.8333, 1.0, 0.5003], ["N", 0.6667, 0.1667, 0.5003], ["N", 0.8333, 0.5, 0.5003], ["N", 0.0, 0.8333, 0.5003], ["N", 1.0, 0.3333, 0.5003], ["Ga", 0.1667, 0.6667, 0.4562], ["Ga", 0.3333, 1.0, 0.4562], ["Ga", 0.1667, 0.1667, 0.4562], ["Ga", 0.3333, 0.5, 0.4562], ["Ga", 0.5, 0.8333, 0.4562], ["Ga", 0.5, 0.3333, 0.4562], ["Ga", 0.6667, 0.6667, 0.4562], ["Ga", 0.8333, 1.0, 0.4562], ["Ga", 0.6667, 0.1667, 0.4562], ["Ga", 0.8333, 0.5, 0.4562], ["Ga", 0.0, 0.8333, 0.4562], ["Ga", 1.0, 0.3333, 0.4562], ["N", 0.0, 0.5, 0.4418], ["N", 0.1667, 0.8333, 0.4418], ["N", 0.0, 0.0, 0.4418], ["N", 0.1667, 0.3333, 0.4418], ["N", 0.3333, 0.6667, 0.4418], ["N", 0.3333, 0.1667, 0.4418], ["N", 0.5, 0.5, 0.4418], ["N", 0.6667, 0.8333, 0.4418], ["N", 0.5, 0.0, 0.4418], ["N", 0.6667, 0.3333, 0.4418], ["N", 0.8333, 0.6667, 0.4418], ["N", 0.8333, 0.1667, 0.4418], ["Ga", 0.0, 0.5, 0.3978], ["Ga", 0.1667, 0.8333, 0.3978], ["Ga", 0.0, 0.0, 0.3978], ["Ga", 0.1667, 0.3333, 0.3978], ["Ga", 0.3333, 0.6667, 0.3978], ["Ga", 0.3333, 0.1667, 0.3978], ["Ga", 0.5, 0.5, 0.3978], ["Ga", 0.6667, 0.8333, 0.3978], ["Ga", 0.5, 0.0, 0.3978], ["Ga", 0.6667, 0.3333, 0.3978], ["Ga", 0.8333, 0.6667, 0.3978], ["Ga", 0.8333, 0.1667, 0.3978], ["N", 0.1667, 0.6667, 0.3834], ["N", 0.3333, 1.0, 0.3834], ["N", 0.1667, 0.1667, 0.3834], ["N", 0.3333, 0.5, 0.3834], ["N", 0.5, 0.8333, 0.3834], ["N", 0.5, 0.3333, 0.3834], ["N", 0.6667, 0.6667, 0.3834], ["N", 0.8333, 1.0, 0.3834], ["N", 0.6667, 0.1667, 0.3834], ["N", 0.8333, 0.5, 0.3834], ["N", 0.0, 0.8333, 0.3834], ["N", 1.0, 0.3333, 0.3834], ["H", 0.3333, 1.0, 0.3604], ["H", 0.1667, 0.1667, 0.3604], ["H", 0.3333, 0.5, 0.3604], ["H", 0.5, 0.8333, 0.3604], ["H", 0.6667, 0.6667, 0.3604], ["H", 0.6667, 0.1667, 0.3604], ["H", 0.8333, 0.5, 0.3604], ["H", 0.0, 0.8333, 0.3604], ["H", 1.0, 0.3333, 0.3604], ["Ga", 0.9902, 0.4873, 0.0022], ["Ga", 0.1623, 0.8223, 0.9998], ["Ga", 0.9933, 0.995, 0.9979], ["Ga", 0.1649, 0.3286, 0.998], ["Ga", 0.3283, 0.6596, 0.0013], ["Ga", 0.3276, 0.1593, 0.9994], ["Ga", 0.4972, 0.4934, 0.0014], ["Ga", 0.6604, 0.8244, 0.0004], ["Ga", 0.4991, 0.9936, 0.9991], ["Ga", 0.6603, 0.3248, 0.001], ["Ga", 0.8269, 0.6602, 0.9981], ["Ga", 0.8288, 0.1558, 0.001], ["N", 0.1593, 0.6563, 0.015], ["N", 0.3292, 0.9914, 0.0131], ["N", 0.1589, 0.1591, 0.0137], ["N", 0.3303, 0.4947, 0.0147], ["N", 0.4954, 0.8257, 0.015], ["N", 0.495, 0.3257, 0.0151], ["N", 0.664, 0.6607, 0.0147], ["N", 0.8278, 0.9901, 0.0145], ["N", 0.6637, 0.1588, 0.0151], ["N", 0.8277, 0.4962, 0.0143], ["N", 0.9964, 0.8283, 0.0127], ["N", 0.9967, 0.3236, 0.0145], ["Ga", 0.166, 0.6657, 0.0587], ["Ga", 0.3332, 0.9991, 0.0577], ["Ga", 0.1654, 0.1657, 0.0576], ["Ga", 0.3327, 0.4991, 0.0584], ["Ga", 0.4998, 0.8328, 0.0585], ["Ga", 0.4993, 0.3322, 0.0586], ["Ga", 0.6668, 0.6661, 0.0584], ["Ga", 0.8332, 0.9986, 0.0584], ["Ga", 0.6663, 0.1654, 0.0585], ["Ga", 0.8324, 0.5002, 0.0583], ["Ga", 0.9994, 0.833, 0.0574], ["Ga", 0.0003, 0.3317, 0.0584], ["N", 0.0, 0.5, 0.0729], ["N", 0.1667, 0.8333, 0.0729], ["N", 0.0, 0.0, 0.0729], ["N", 0.1667, 0.3333, 0.0729], ["N", 0.3333, 0.6667, 0.0729], ["N", 0.3333, 0.1667, 0.0729], ["N", 0.5, 0.5, 0.0729], ["N", 0.6667, 0.8333, 0.0729], ["N", 0.5, 0.0, 0.0729], ["N", 0.6667, 0.3333, 0.0729], ["N", 0.8333, 0.6667, 0.0729], ["N", 0.8333, 0.1667, 0.0729], ["Ga", 0.0, 0.5, 0.1169], ["Ga", 0.1667, 0.8333, 0.1169], ["Ga", 0.0, 0.0, 0.1169], ["Ga", 0.1667, 0.3333, 0.1169], ["Ga", 0.3333, 0.6667, 0.1169], ["Ga", 0.3333, 0.1667, 0.1169], ["Ga", 0.5, 0.5, 0.1169], ["Ga", 0.6667, 0.8333, 0.1169], ["Ga", 0.5, 0.0, 0.1169], ["Ga", 0.6667, 0.3333, 0.1169], ["Ga", 0.8333, 0.6667, 0.1169], ["Ga", 0.8333, 0.1667, 0.1169], ["N", 0.1667, 0.6667, 0.1314], ["N", 0.3333, 1.0, 0.1314], ["N", 0.1667, 0.1667, 0.1314], ["N", 0.3333, 0.5, 0.1314], ["N", 0.5, 0.8333, 0.1314], ["N", 0.5, 0.3333, 0.1314], ["N", 0.6667, 0.6667, 0.1314], ["N", 0.8333, 1.0, 0.1314], ["N", 0.6667, 0.1667, 0.1314], ["N", 0.8333, 0.5, 0.1314], ["N", 0.0, 0.8333, 0.1314], ["N", 1.0, 0.3333, 0.1314], ["Ga", 0.1667, 0.6667, 0.1754], ["Ga", 0.3333, 1.0, 0.1754], ["Ga", 0.1667, 0.1667, 0.1754], ["Ga", 0.3333, 0.5, 0.1754], ["Ga", 0.5, 0.8333, 0.1754], ["Ga", 0.5, 0.3333, 0.1754], ["Ga", 0.6667, 0.6667, 0.1754], ["Ga", 0.8333, 1.0, 0.1754], ["Ga", 0.6667, 0.1667, 0.1754], ["Ga", 0.8333, 0.5, 0.1754], ["Ga", 0.0, 0.8333, 0.1754], ["Ga", 1.0, 0.3333, 0.1754], ["N", 0.0, 0.5, 0.1898], ["N", 0.1667, 0.8333, 0.1898], ["N", 0.0, 0.0, 0.1898], ["N", 0.1667, 0.3333, 0.1898], ["N", 0.3333, 0.6667, 0.1898], ["N", 0.3333, 0.1667, 0.1898], ["N", 0.5, 0.5, 0.1898], ["N", 0.6667, 0.8333, 0.1898], ["N", 0.5, 0.0, 0.1898], ["N", 0.6667, 0.3333, 0.1898], ["N", 0.8333, 0.6667, 0.1898], ["N", 0.8333, 0.1667, 0.1898], ["Ga", 0.0, 0.5, 0.2339], ["Ga", 0.1667, 0.8333, 0.2339], ["Ga", 0.0, 0.0, 0.2339], ["Ga", 0.1667, 0.3333, 0.2339], ["Ga", 0.3333, 0.6667, 0.2339], ["Ga", 0.3333, 0.1667, 0.2339], ["Ga", 0.5, 0.5, 0.2339], ["Ga", 0.6667, 0.8333, 0.2339], ["Ga", 0.5, 0.0, 0.2339], ["Ga", 0.6667, 0.3333, 0.2339], ["Ga", 0.8333, 0.6667, 0.2339], ["Ga", 0.8333, 0.1667, 0.2339], ["N", 0.1667, 0.6667, 0.2483], ["N", 0.3333, 1.0, 0.2483], ["N", 0.1667, 0.1667, 0.2483], ["N", 0.3333, 0.5, 0.2483], ["N", 0.5, 0.8333, 0.2483], ["N", 0.5, 0.3333, 0.2483], ["N", 0.6667, 0.6667, 0.2483], ["N", 0.8333, 1.0, 0.2483], ["N", 0.6667, 0.1667, 0.2483], ["N", 0.8333, 0.5, 0.2483], ["N", 0.0, 0.8333, 0.2483], ["N", 1.0, 0.3333, 0.2483], ["H", 0.3333, 1.0, 0.2713], ["H", 0.1667, 0.1667, 0.2713], ["H", 0.3333, 0.5, 0.2713], ["H", 0.5, 0.8333, 0.2713], ["H", 0.6667, 0.6667, 0.2713], ["H", 0.6667, 0.1667, 0.2713], ["H", 0.8333, 0.5, 0.2713], ["H", 0.0, 0.8333, 0.2713], ["H", 1.0, 0.3333, 0.2713], ["O", 0.429, 0.7523, 0.8425], ["Hf", 0.7774, 0.7349, 0.8631], ["O", 0.7392, 0.5856, 0.8953], ["O", 0.0093, 0.0986, 0.784], ["Hf", 0.6415, 0.6403, 0.9295], ["O", 0.7042, 0.3309, 0.901], ["O", 0.322, 0.1727, 0.9593], ["Hf", 0.8537, 0.9696, 0.8113], ["O", 0.8636, 0.6744, 0.6708], ["O", 0.18, 0.8378, 0.6776], ["O", 0.0152, 0.6689, 0.9077], ["O", 0.7245, 0.0577, 0.726], ["Hf", 0.0641, 0.7132, 0.8162], ["O", 0.4218, 0.2241, 0.9008], ["Hf", 0.8747, 0.2222, 0.8688], ["O", 0.0444, 0.2824, 0.8447], ["O", 0.2558, 0.3163, 0.7282], ["Hf", 0.8046, 0.2882, 0.9369], ["O", 0.9424, 0.9307, 0.8466], ["O", 0.1241, 0.6264, 0.7295], ["O", 0.5223, 0.2714, 0.8462], ["O", 0.8303, 0.1381, 0.9585], ["Hf", 0.9116, 0.1834, 0.756], ["Hf", 0.002, 0.8314, 0.933], ["O", 0.3355, 0.4683, 0.842], ["O", 0.956, 0.7978, 0.7301], ["O", 0.4424, 0.9743, 0.7921], ["Hf", 0.5642, 0.9287, 0.8204], ["O", 0.5073, 0.0391, 0.6731], ["O", 0.8428, 0.5402, 0.7315], ["O", 0.3535, 0.6047, 0.7288], ["Hf", 0.7978, 0.9817, 0.9268], ["O", 0.6758, 0.7934, 0.8295], ["O", 0.8132, 0.3701, 0.846], ["O", 0.9614, 0.4023, 0.9017], ["O", 0.3429, 0.6341, 0.6736], ["Hf", 0.1715, 0.4945, 0.7004], ["O", 0.2263, 0.2761, 0.8942], ["O", 0.1315, 0.6015, 0.8444], ["O", 0.8928, 0.6538, 0.8464], ["O", 0.0364, 0.5298, 0.6748], ["Hf", 0.3347, 0.3255, 0.9355], ["O", 0.9602, 0.9709, 0.9556], ["O", 0.2579, 0.1569, 0.8444], ["O", 0.3485, 0.2073, 0.7832], ["O", 0.3915, 0.8962, 0.7344], ["O", 0.1566, 0.3284, 0.6736], ["Hf", 0.6916, 0.4201, 0.8177], ["Hf", 0.1235, 0.6069, 0.9345], ["O", 0.984, 0.0122, 0.6727], ["Hf", 0.3406, 0.9995, 0.7026], ["O", 0.7256, 0.0368, 0.7846], ["Hf", 0.4109, 0.3602, 0.8684], ["Hf", 0.0504, 0.9569, 0.7589], ["O", 0.7052, 0.7762, 0.7231], ["O", 0.8152, 0.6698, 0.9557], ["O", 0.6068, 0.8044, 0.9062], ["O", 0.1262, 0.9642, 0.9022], ["Hf", 0.328, 0.725, 0.7586], ["O", 0.9746, 0.4551, 0.9601], ["Hf", 0.3927, 0.3821, 0.7608], ["Hf", 0.6825, 0.1884, 0.695], ["O", 0.8744, 0.5463, 0.7919], ["Hf", 0.1598, 0.1663, 0.6977], ["O", 0.9383, 0.1065, 0.8943], ["Hf", 0.3069, 0.796, 0.8667], ["Hf", 0.9913, 0.6753, 0.6996], ["O", 0.3176, 0.4795, 0.7869], ["Hf", 0.1029, 0.0877, 0.8756], ["Hf", 0.7502, 0.6514, 0.7499], ["O", 0.5055, 0.495, 0.9596], ["O", 0.7214, 0.3439, 0.6704], ["O", 0.9768, 0.0741, 0.7272], ["O", 0.8005, 0.1219, 0.6716], ["O", 0.1542, 0.6256, 0.7871], ["O", 0.1229, 0.8722, 0.7869], ["O", 0.002, 0.3502, 0.7872], ["O", 0.5092, 0.5033, 0.6712], ["O", 0.5987, 0.5247, 0.7878], ["Hf", 0.4967, 0.6076, 0.8158], ["O", 0.4878, 0.7575, 0.7864], ["O", 0.6736, 0.3088, 0.9608], ["Hf", 0.155, 0.4517, 0.8198], ["O", 0.2161, 0.8763, 0.84], ["O", 0.7155, 0.1122, 0.9051], ["O", 0.4866, 0.0234, 0.8484], ["O", 0.8441, 0.824, 0.7802], ["Hf", 0.8038, 0.9618, 0.6979], ["Hf", 0.9617, 0.4802, 0.7581], ["O", 0.5519, 0.5171, 0.7322], ["O", 0.1277, 0.7764, 0.958], ["O", 0.7844, 0.28, 0.7513], ["O", 0.5249, 0.1623, 0.7243], ["O", 0.4157, 0.9377, 0.9014], ["O", 0.5135, 0.9741, 0.9587], ["O", 0.4736, 0.4938, 0.9042], ["O", 0.7593, 0.0573, 0.8411], ["O", 0.8405, 0.8315, 0.9062], ["O", 0.195, 0.3502, 0.9575], ["Hf", 0.5342, 0.1456, 0.888], ["O", 0.2064, 0.0388, 0.7265], ["Hf", 0.5931, 0.1062, 0.7615], ["Hf", 0.8636, 0.5067, 0.8826], ["Hf", 0.4582, 0.8197, 0.9313], ["O", 0.0182, 0.3535, 0.7283], ["O", 0.605, 0.5366, 0.8447], ["O", 0.6492, 0.8109, 0.9582], ["O", 0.6474, 0.8166, 0.6712], ["Hf", 0.519, 0.639, 0.6988], ["O", 0.3101, 0.6703, 0.9594], ["Hf", 0.3774, 0.1048, 0.8178], ["O", 0.2764, 0.6734, 0.9034], ["O", 0.5997, 0.2434, 0.7939], ["O", 0.3058, 0.1423, 0.674]]}, "structure_after_r2scan": {"lattice_angstrom": [[9.567, 5.524, 0.0], [-9.567, 5.524, 0.0], [0.0, 0.0, 44.419]], "sites_fractional": [["Ga", 0.0025, 0.5065, 0.6337], ["Ga", 0.1701, 0.8386, 0.6339], ["Ga", 0.0008, 0.0039, 0.6311], ["Ga", 0.1663, 0.3384, 0.6305], ["Ga", 0.3366, 0.6677, 0.6331], ["Ga", 0.3349, 0.1708, 0.6321], ["Ga", 0.5026, 0.5029, 0.6312], ["Ga", 0.6655, 0.8347, 0.6295], ["Ga", 0.5023, 0.0068, 0.6319], ["Ga", 0.6742, 0.3409, 0.6313], ["Ga", 0.8358, 0.6718, 0.6307], ["Ga", 0.8319, 0.1665, 0.6302], ["N", 0.1713, 0.6724, 0.6187], ["N", 0.3341, 0.0035, 0.6181], ["N", 0.1683, 0.1715, 0.6174], ["N", 0.3347, 0.5022, 0.6168], ["N", 0.4985, 0.8376, 0.6178], ["N", 0.503, 0.3352, 0.618], ["N", 0.669, 0.6698, 0.6163], ["N", 0.834, 0.0009, 0.6163], ["N", 0.6671, 0.1696, 0.6164], ["N", 0.8396, 0.507, 0.6168], ["N", 0.0063, 0.8404, 0.6175], ["N", 0.998, 0.3376, 0.6179], ["Ga", 0.1674, 0.6677, 0.5743], ["Ga", 0.333, 0.9999, 0.5738], ["Ga", 0.167, 0.1673, 0.5733], ["Ga", 0.3337, 0.5007, 0.5732], ["Ga", 0.499, 0.8338, 0.5735], ["Ga", 0.5004, 0.3334, 0.5736], ["Ga", 0.6672, 0.6668, 0.5729], ["Ga", 0.8336, 0.0, 0.5727], ["Ga", 0.6663, 0.1668, 0.573], ["Ga", 0.8347, 0.5009, 0.5733], ["Ga", 0.0015, 0.8344, 0.5736], ["Ga", 0.9996, 0.3345, 0.5735], ["N", 0.0, 0.5, 0.5588], ["N", 0.1667, 0.8333, 0.5588], ["N", 0.0, 0.0, 0.5588], ["N", 0.1667, 0.3333, 0.5588], ["N", 0.3333, 0.6667, 0.5588], ["N", 0.3333, 0.1667, 0.5588], ["N", 0.5, 0.5, 0.5588], ["N", 0.6667, 0.8333, 0.5588], ["N", 0.5, 0.0, 0.5588], ["N", 0.6667, 0.3333, 0.5588], ["N", 0.8333, 0.6667, 0.5588], ["N", 0.8333, 0.1667, 0.5588], ["Ga", 0.0, 0.5, 0.5147], ["Ga", 0.1667, 0.8333, 0.5147], ["Ga", 0.0, 0.0, 0.5147], ["Ga", 0.1667, 0.3333, 0.5147], ["Ga", 0.3333, 0.6667, 0.5147], ["Ga", 0.3333, 0.1667, 0.5147], ["Ga", 0.5, 0.5, 0.5147], ["Ga", 0.6667, 0.8333, 0.5147], ["Ga", 0.5, 0.0, 0.5147], ["Ga", 0.6667, 0.3333, 0.5147], ["Ga", 0.8333, 0.6667, 0.5147], ["Ga", 0.8333, 0.1667, 0.5147], ["N", 0.1667, 0.6667, 0.5003], ["N", 0.3333, 1.0, 0.5003], ["N", 0.1667, 0.1667, 0.5003], ["N", 0.3333, 0.5, 0.5003], ["N", 0.5, 0.8333, 0.5003], ["N", 0.5, 0.3333, 0.5003], ["N", 0.6667, 0.6667, 0.5003], ["N", 0.8333, 1.0, 0.5003], ["N", 0.6667, 0.1667, 0.5003], ["N", 0.8333, 0.5, 0.5003], ["N", 0.0, 0.8333, 0.5003], ["N", 1.0, 0.3333, 0.5003], ["Ga", 0.1667, 0.6667, 0.4562], ["Ga", 0.3333, 1.0, 0.4562], ["Ga", 0.1667, 0.1667, 0.4562], ["Ga", 0.3333, 0.5, 0.4562], ["Ga", 0.5, 0.8333, 0.4562], ["Ga", 0.5, 0.3333, 0.4562], ["Ga", 0.6667, 0.6667, 0.4562], ["Ga", 0.8333, 1.0, 0.4562], ["Ga", 0.6667, 0.1667, 0.4562], ["Ga", 0.8333, 0.5, 0.4562], ["Ga", 0.0, 0.8333, 0.4562], ["Ga", 1.0, 0.3333, 0.4562], ["N", 0.0, 0.5, 0.4418], ["N", 0.1667, 0.8333, 0.4418], ["N", 0.0, 0.0, 0.4418], ["N", 0.1667, 0.3333, 0.4418], ["N", 0.3333, 0.6667, 0.4418], ["N", 0.3333, 0.1667, 0.4418], ["N", 0.5, 0.5, 0.4418], ["N", 0.6667, 0.8333, 0.4418], ["N", 0.5, 0.0, 0.4418], ["N", 0.6667, 0.3333, 0.4418], ["N", 0.8333, 0.6667, 0.4418], ["N", 0.8333, 0.1667, 0.4418], ["Ga", 0.0, 0.5, 0.3978], ["Ga", 0.1667, 0.8333, 0.3978], ["Ga", 0.0, 0.0, 0.3978], ["Ga", 0.1667, 0.3333, 0.3978], ["Ga", 0.3333, 0.6667, 0.3978], ["Ga", 0.3333, 0.1667, 0.3978], ["Ga", 0.5, 0.5, 0.3978], ["Ga", 0.6667, 0.8333, 0.3978], ["Ga", 0.5, 0.0, 0.3978], ["Ga", 0.6667, 0.3333, 0.3978], ["Ga", 0.8333, 0.6667, 0.3978], ["Ga", 0.8333, 0.1667, 0.3978], ["N", 0.1667, 0.6667, 0.3834], ["N", 0.3333, 1.0, 0.3834], ["N", 0.1667, 0.1667, 0.3834], ["N", 0.3333, 0.5, 0.3834], ["N", 0.5, 0.8333, 0.3834], ["N", 0.5, 0.3333, 0.3834], ["N", 0.6667, 0.6667, 0.3834], ["N", 0.8333, 1.0, 0.3834], ["N", 0.6667, 0.1667, 0.3834], ["N", 0.8333, 0.5, 0.3834], ["N", 0.0, 0.8333, 0.3834], ["N", 1.0, 0.3333, 0.3834], ["H", 0.3333, 1.0, 0.3604], ["H", 0.1667, 0.1667, 0.3604], ["H", 0.3333, 0.5, 0.3604], ["H", 0.5, 0.8333, 0.3604], ["H", 0.6667, 0.6667, 0.3604], ["H", 0.6667, 0.1667, 0.3604], ["H", 0.8333, 0.5, 0.3604], ["H", 0.0, 0.8333, 0.3604], ["H", 1.0, 0.3333, 0.3604], ["Ga", 0.9947, 0.4923, 0.0032], ["Ga", 0.164, 0.826, 0.9999], ["Ga", 0.9964, 0.999, 0.9991], ["Ga", 0.1683, 0.3322, 0.9988], ["Ga", 0.3309, 0.6635, 0.0006], ["Ga", 0.3308, 0.163, 0.999], ["Ga", 0.5005, 0.4969, 0.0017], ["Ga", 0.6621, 0.8279, 0.0001], ["Ga", 0.4999, 0.995, 0.9984], ["Ga", 0.6626, 0.3287, 0.9999], ["Ga", 0.8317, 0.6651, 0.998], ["Ga", 0.8331, 0.1617, 0.0019], ["N", 0.1631, 0.6611, 0.0151], ["N", 0.3316, 0.9947, 0.0129], ["N", 0.1631, 0.1628, 0.0139], ["N", 0.3341, 0.4994, 0.0147], ["N", 0.4979, 0.8289, 0.0147], ["N", 0.4982, 0.3286, 0.0149], ["N", 0.6677, 0.6653, 0.0144], ["N", 0.8291, 0.9936, 0.0146], ["N", 0.6651, 0.1626, 0.0143], ["N", 0.8293, 0.4987, 0.0142], ["N", 0.9989, 0.8318, 0.0132], ["N", 0.0006, 0.328, 0.0152], ["Ga", 0.1668, 0.6666, 0.0588], ["Ga", 0.3335, 0.9996, 0.0575], ["Ga", 0.1662, 0.1663, 0.0578], ["Ga", 0.3332, 0.4999, 0.0584], ["Ga", 0.5, 0.833, 0.0583], ["Ga", 0.4997, 0.3324, 0.0585], ["Ga", 0.6673, 0.6669, 0.0583], ["Ga", 0.8329, 0.9988, 0.0585], ["Ga", 0.666, 0.1659, 0.0582], ["Ga", 0.832, 0.5003, 0.0583], ["Ga", 0.9997, 0.8332, 0.0577], ["Ga", 0.0009, 0.3323, 0.0588], ["N", 0.0, 0.5, 0.0729], ["N", 0.1667, 0.8333, 0.0729], ["N", 0.0, 0.0, 0.0729], ["N", 0.1667, 0.3333, 0.0729], ["N", 0.3333, 0.6667, 0.0729], ["N", 0.3333, 0.1667, 0.0729], ["N", 0.5, 0.5, 0.0729], ["N", 0.6667, 0.8333, 0.0729], ["N", 0.5, 0.0, 0.0729], ["N", 0.6667, 0.3333, 0.0729], ["N", 0.8333, 0.6667, 0.0729], ["N", 0.8333, 0.1667, 0.0729], ["Ga", 0.0, 0.5, 0.1169], ["Ga", 0.1667, 0.8333, 0.1169], ["Ga", 0.0, 0.0, 0.1169], ["Ga", 0.1667, 0.3333, 0.1169], ["Ga", 0.3333, 0.6667, 0.1169], ["Ga", 0.3333, 0.1667, 0.1169], ["Ga", 0.5, 0.5, 0.1169], ["Ga", 0.6667, 0.8333, 0.1169], ["Ga", 0.5, 0.0, 0.1169], ["Ga", 0.6667, 0.3333, 0.1169], ["Ga", 0.8333, 0.6667, 0.1169], ["Ga", 0.8333, 0.1667, 0.1169], ["N", 0.1667, 0.6667, 0.1314], ["N", 0.3333, 1.0, 0.1314], ["N", 0.1667, 0.1667, 0.1314], ["N", 0.3333, 0.5, 0.1314], ["N", 0.5, 0.8333, 0.1314], ["N", 0.5, 0.3333, 0.1314], ["N", 0.6667, 0.6667, 0.1314], ["N", 0.8333, 1.0, 0.1314], ["N", 0.6667, 0.1667, 0.1314], ["N", 0.8333, 0.5, 0.1314], ["N", 0.0, 0.8333, 0.1314], ["N", 1.0, 0.3333, 0.1314], ["Ga", 0.1667, 0.6667, 0.1754], ["Ga", 0.3333, 1.0, 0.1754], ["Ga", 0.1667, 0.1667, 0.1754], ["Ga", 0.3333, 0.5, 0.1754], ["Ga", 0.5, 0.8333, 0.1754], ["Ga", 0.5, 0.3333, 0.1754], ["Ga", 0.6667, 0.6667, 0.1754], ["Ga", 0.8333, 1.0, 0.1754], ["Ga", 0.6667, 0.1667, 0.1754], ["Ga", 0.8333, 0.5, 0.1754], ["Ga", 0.0, 0.8333, 0.1754], ["Ga", 1.0, 0.3333, 0.1754], ["N", 0.0, 0.5, 0.1898], ["N", 0.1667, 0.8333, 0.1898], ["N", 0.0, 0.0, 0.1898], ["N", 0.1667, 0.3333, 0.1898], ["N", 0.3333, 0.6667, 0.1898], ["N", 0.3333, 0.1667, 0.1898], ["N", 0.5, 0.5, 0.1898], ["N", 0.6667, 0.8333, 0.1898], ["N", 0.5, 0.0, 0.1898], ["N", 0.6667, 0.3333, 0.1898], ["N", 0.8333, 0.6667, 0.1898], ["N", 0.8333, 0.1667, 0.1898], ["Ga", 0.0, 0.5, 0.2339], ["Ga", 0.1667, 0.8333, 0.2339], ["Ga", 0.0, 0.0, 0.2339], ["Ga", 0.1667, 0.3333, 0.2339], ["Ga", 0.3333, 0.6667, 0.2339], ["Ga", 0.3333, 0.1667, 0.2339], ["Ga", 0.5, 0.5, 0.2339], ["Ga", 0.6667, 0.8333, 0.2339], ["Ga", 0.5, 0.0, 0.2339], ["Ga", 0.6667, 0.3333, 0.2339], ["Ga", 0.8333, 0.6667, 0.2339], ["Ga", 0.8333, 0.1667, 0.2339], ["N", 0.1667, 0.6667, 0.2483], ["N", 0.3333, 1.0, 0.2483], ["N", 0.1667, 0.1667, 0.2483], ["N", 0.3333, 0.5, 0.2483], ["N", 0.5, 0.8333, 0.2483], ["N", 0.5, 0.3333, 0.2483], ["N", 0.6667, 0.6667, 0.2483], ["N", 0.8333, 1.0, 0.2483], ["N", 0.6667, 0.1667, 0.2483], ["N", 0.8333, 0.5, 0.2483], ["N", 0.0, 0.8333, 0.2483], ["N", 1.0, 0.3333, 0.2483], ["H", 0.3333, 1.0, 0.2713], ["H", 0.1667, 0.1667, 0.2713], ["H", 0.3333, 0.5, 0.2713], ["H", 0.5, 0.8333, 0.2713], ["H", 0.6667, 0.6667, 0.2713], ["H", 0.6667, 0.1667, 0.2713], ["H", 0.8333, 0.5, 0.2713], ["H", 0.0, 0.8333, 0.2713], ["H", 1.0, 0.3333, 0.2713], ["O", 0.402, 0.7905, 0.8445], ["Hf", 0.7598, 0.7712, 0.8654], ["O", 0.7481, 0.598, 0.8951], ["O", 0.0011, 0.1257, 0.7845], ["Hf", 0.6509, 0.6461, 0.9302], ["O", 0.7316, 0.3199, 0.8935], ["O", 0.3346, 0.1797, 0.9586], ["Hf", 0.8387, 0.9956, 0.8106], ["O", 0.8665, 0.6891, 0.6709], ["O", 0.1808, 0.8507, 0.6775], ["O", 0.0522, 0.7099, 0.9031], ["O", 0.7411, 0.0783, 0.7262], ["Hf", 0.0513, 0.7563, 0.8159], ["O", 0.4418, 0.2614, 0.8986], ["Hf", 0.8556, 0.2302, 0.8723], ["O", 0.0239, 0.3101, 0.8467], ["O", 0.2585, 0.354, 0.7247], ["Hf", 0.8173, 0.303, 0.9372], ["O", 0.9259, 0.9628, 0.8477], ["O", 0.1229, 0.633, 0.7305], ["O", 0.5093, 0.344, 0.8388], ["O", 0.8431, 0.1553, 0.9597], ["Hf", 0.9116, 0.2075, 0.7551], ["Hf", 0.0156, 0.852, 0.9325], ["O", 0.3159, 0.4976, 0.8426], ["O", 0.9682, 0.8163, 0.7326], ["O", 0.4458, 0.0374, 0.7951], ["Hf", 0.5459, 0.9691, 0.8238], ["O", 0.5039, 0.0412, 0.6741], ["O", 0.8431, 0.5583, 0.7291], ["O", 0.3657, 0.6211, 0.7308], ["Hf", 0.8055, 0.9943, 0.9289], ["O", 0.6604, 0.8334, 0.8303], ["O", 0.8043, 0.424, 0.8413], ["O", 0.9748, 0.4427, 0.9048], ["O", 0.3484, 0.6457, 0.6745], ["Hf", 0.1785, 0.5017, 0.7013], ["O", 0.2249, 0.2942, 0.8957], ["O", 0.0881, 0.6098, 0.8475], ["O", 0.8695, 0.6879, 0.8432], ["O", 0.0403, 0.541, 0.6754], ["Hf", 0.3427, 0.3349, 0.9356], ["O", 0.9676, 0.9823, 0.957], ["O", 0.2501, 0.1861, 0.8441], ["O", 0.3419, 0.2678, 0.7811], ["O", 0.3555, 0.8912, 0.7354], ["O", 0.1535, 0.3394, 0.6724], ["Hf", 0.6896, 0.4877, 0.8184], ["Hf", 0.125, 0.6142, 0.934], ["O", 0.9933, 0.0277, 0.6728], ["Hf", 0.3385, 0.0104, 0.704], ["O", 0.7199, 0.0773, 0.787], ["Hf", 0.4012, 0.3985, 0.8682], ["Hf", 0.0505, 0.9872, 0.7591], ["O", 0.7171, 0.7989, 0.7232], ["O", 0.8273, 0.6813, 0.9558], ["O", 0.6196, 0.808, 0.903], ["O", 0.1379, 0.9996, 0.904], ["Hf", 0.312, 0.7291, 0.76], ["O", 0.9814, 0.4656, 0.9617], ["Hf", 0.3894, 0.4428, 0.7591], ["Hf", 0.6802, 0.192, 0.6958], ["O", 0.8611, 0.5979, 0.7865], ["Hf", 0.1677, 0.1853, 0.6974], ["O", 0.9368, 0.128, 0.8958], ["Hf", 0.257, 0.7898, 0.8716], ["Hf", 0.9955, 0.6884, 0.6989], ["O", 0.3017, 0.5324, 0.7871], ["Hf", 0.101, 0.1086, 0.8756], ["Hf", 0.7619, 0.6755, 0.7509], ["O", 0.5168, 0.4988, 0.9602], ["O", 0.716, 0.3466, 0.6711], ["O", 0.9875, 0.0993, 0.7271], ["O", 0.8004, 0.131, 0.6711], ["O", 0.137, 0.6589, 0.7895], ["O", 0.1334, 0.9299, 0.7911], ["O", 0.9913, 0.378, 0.7878], ["O", 0.516, 0.5192, 0.6716], ["O", 0.581, 0.5767, 0.7897], ["Hf", 0.4793, 0.6512, 0.8177], ["O", 0.474, 0.8052, 0.7894], ["O", 0.6783, 0.3193, 0.9587], ["Hf", 0.1316, 0.4764, 0.8215], ["O", 0.1811, 0.8836, 0.8464], ["O", 0.7054, 0.104, 0.9107], ["O", 0.4949, 0.0927, 0.851], ["O", 0.8454, 0.8548, 0.7808], ["Hf", 0.8142, 0.9802, 0.6978], ["Hf", 0.9561, 0.5075, 0.7585], ["O", 0.5635, 0.5408, 0.7329], ["O", 0.1285, 0.7841, 0.9582], ["O", 0.7882, 0.3084, 0.7492], ["O", 0.5229, 0.1648, 0.7254], ["O", 0.4018, 0.9354, 0.9019], ["O", 0.5086, 0.9685, 0.9582], ["O", 0.4725, 0.5145, 0.9063], ["O", 0.7428, 0.0845, 0.8438], ["O", 0.8541, 0.8497, 0.9076], ["O", 0.2019, 0.3532, 0.9586], ["Hf", 0.5261, 0.1473, 0.8937], ["O", 0.2122, 0.0651, 0.7275], ["Hf", 0.6037, 0.164, 0.7659], ["Hf", 0.8807, 0.5377, 0.8786], ["Hf", 0.4615, 0.8203, 0.9291], ["O", 0.0213, 0.3717, 0.729], ["O", 0.5892, 0.5916, 0.8487], ["O", 0.6526, 0.8171, 0.9571], ["O", 0.6559, 0.832, 0.6712], ["Hf", 0.5298, 0.6584, 0.6986], ["O", 0.314, 0.6761, 0.9589], ["Hf", 0.3845, 0.1746, 0.8144], ["O", 0.2794, 0.6692, 0.9039], ["O", 0.6046, 0.3116, 0.7909], ["O", 0.3095, 0.1566, 0.6739]]}, "definitions": "The barrier for holes is the channel's valence edge less the insulator's, and that for electrons is the insulator's conduction edge less the channel's. By our own rule, the glass's valence edge passes over one filled level for every 20 anions, which in oxides usually puts it 0.2 to 0.7 eV under the highest, and with nitrogen can put it further. Its conduction edge passes over up to as many empty levels that are spread over fewer than ten atoms.", "notes_on_the_results": {"known_limit": "Against 12 measured cases on GaN and SiC, ten of this method's conduction edges were within about 0.8 eV, as often high as low. MgO's was about 3 eV too low, and that of an oxide of Al and Ti 1.5 eV too high. So a change in the barrier for electrons between insulators was no better than predicting none. "}, "run_times": ["r²SCAN and HSE06 on the channel's crystal (4 atoms): 11 s on 16 vCPUs (Intel Xeon).", "melt, quench and vibrations of the glass with PET-MAD, 6 runs (99 atoms): 858 to 1,550 s each on 4 vCPUs (AMD EPYC, Intel Xeon).", "r²SCAN relaxation of the glass in the DFT code, 6 runs (99 atoms): 121 to 575 s each on 16 vCPUs (AMD EPYC, Intel Xeon).", "levels of the glass in the DFT code, once with HSE06 and twice with dielectric-dependent PBE0, 6 runs (99 atoms): 457 to 883 s each on 16 vCPUs (AMD EPYC, Intel Xeon).", "melt and quench of the insulator on the channel with PET-MAD, 10 runs (282 atoms): 801 to 1,648 s each on 16 vCPUs (AMD EPYC, Intel Xeon).", "r²SCAN relaxation of the stack in the DFT code, 10 runs (372 atoms): 366 to 898 s each on 16 vCPUs (AMD EPYC, Intel Xeon)."]}